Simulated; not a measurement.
{"formula": "VSbSe3", "space_group": "Pnma", "property": "lattice thermal conductivity", "of": {"temperature_K": 300}, "method": {"name": "the phonons' Boltzmann equation with three-phonon, four-phonon and isotope scattering but none by spins, and wave-like tunnelling between branches, on forces from r²SCAN+rVV10", "program": "The DFT code, phono3py 4.13 and FourPhonon 1.3, with our own scripts for the force constants", "known_error": "In our test of r²SCAN+rVV10 near 300 K on 14 crystals of layers or chains, and none of molecules, it was typically a factor of 1.4 from the measured value, and mostly too high. None of those was a metal or a magnet, or held hydrogen."}, "notes": ["The crystal is taken as perfectly ordered, and any mixing of its elements on one kind of site, as in a solid solution, would usually lower the conductivity, and greatly if their masses differ widely.", "The conductivity is a mean over directions, for the perfect lattice as it is at 0 K, whether or not that survives to this temperature.", "The force constants were fitted to the forces in 70 randomly displaced supercells, with Born charges found by perturbation theory with PBEsol+U, on the crystal as relaxed in that, with a U of 2.4 eV on V.", "Across weak bonds the value is the least sure: in three layered crystals, other random supercells moved it by 11 to 24%, and the ratio of the best direction to the worst by up to 37%.", "The forces are those of the ferromagnetic state that was calculated, at 0 K. Heat that the spins carry is left out, and so is their scattering of phonons. That scattering would lower the lattice's part, above all where the spins are disordered. In our test at 300 K, MnF₂, MnO and MnTe, and NiO and Fe₂O₃ with a U, came out at 0.7 to 1.4 times their measured conductivities, but Cr₂O₃ at 3.4 times.", "The strongest bonds set the cubic forces' share, which says little of a loosely held atom.", "The carriers' medians are weighted by the heat that each mode carries, and that of the free path needn't be the product of the other two. These medians follow whichever modes still carry the heat, so more scattering can raise them.", "The carriers' speed along a direction is only its part that way, and the figures that name no direction are of the mean.", "Branches are counted from the lowest at each wavevector.", "The phonons' mesh has 315 wavevectors, and a listed mode's share of the heat is that of all its equivalent wavevectors together. The modes nearest Γ also stand for the longer waves that the mesh misses, so their shares, and those of the lowest frequencies, depend on the mesh.", "Tunnelling between branches is in the conductivity, and is left out of the shares of the heat and of the medians.", "An element's sites are numbered in the order in which the structure lists them.", "The heat capacity and the diffusivity too are the vibrations' alone.", "Wavevectors q are in the reciprocal axes of the conventional cell.", "The values leave out spin–orbit coupling.", "The remaining notes are on the crystal's structure and ground state.", "Without a U, the gap in r²SCAN+rVV10 of a compound with moments on an open d shell can be several times too narrow.", "r²SCAN+rVV10 can choose the wrong magnetic order, or give one to a crystal that really has none."], "values": {"conductivity_W_per_m_K": 2.7, "conductivity_by_axis_W_per_m_K": {"a": 1.5, "b": 5.7, "c": 0.88}, "isotopically_pure_conductivity_W_per_m_K": 2.8, "conductivity_in_100_nm_grains_W_per_m_K": 1.9, "conductivity_by_axis_within_one_100_nm_grain_W_per_m_K": {"a": 0.93, "b": 4.2, "c": 0.53}, "frequency_below_which_heat_is_carried_in_100_nm_grains_cm-1": {"50%": 53, "90%": 114}, "percent_of_heat_by_the_lowest_three_branches_in_100_nm_grains": 30, "lattice_thermal_diffusivity_mm2_per_s": 1.6, "isochoric_heat_capacity_MJ_per_m3_K": 1.65, "heat_carriers": {"median_free_path_nm": 26, "median_speed_km_per_s": 1.7, "median_lifetime_ps": 15, "percent_of_heat_capacity_that_carries_half_the_heat": 1.3}, "heat_carriers_along_the_best_direction": {"median_speed_km_per_s": 1.6, "median_lifetime_ps": 12, "percent_of_heat_capacity_that_carries_half_the_heat": 1.8}, "heat_carriers_along_the_worst_direction": {"median_speed_km_per_s": 1.3, "median_lifetime_ps": 30, "percent_of_heat_capacity_that_carries_half_the_heat": 0.12}, "frequency_below_which_heat_is_carried_cm-1": {"50%": 36, "90%": 102}, "percent_of_heat_by_frequency_cm-1": {"0 to 20": 21, "20 to 40": 33, "40 to 60": 14, "60 to 80": 15, "80 to 100": 7, "100 to 120": 5, "120 to 140": 2, "over 140": 3}, "percent_of_heat_by_branch": {"1": 16, "2": 14, "3": 13, "4": 8, "5": 10, "6": 7, "7 to 60": 33}, "modes_that_carry_the_most_heat": [{"branch": 3, "at": "q = (0, 1/15, 0)", "equivalent_wavevectors": 2, "frequency_cm-1": 25, "speed_km_per_s": 4.2, "lifetime_ps": 72, "percent_of_heat": 4.5}, {"branch": 3, "at": "q = (1/7, 0, 0)", "equivalent_wavevectors": 2, "frequency_cm-1": 16, "speed_km_per_s": 2.8, "lifetime_ps": 130, "percent_of_heat": 3.3}, {"branch": 4, "at": "q = (1/7, 1/15, 0)", "equivalent_wavevectors": 4, "frequency_cm-1": 32, "speed_km_per_s": 3.9, "lifetime_ps": 28, "percent_of_heat": 2.6}, {"branch": 5, "at": "q = (1/7, 1/15, 1/3)", "equivalent_wavevectors": 8, "frequency_cm-1": 36, "speed_km_per_s": 3.1, "lifetime_ps": 20, "percent_of_heat": 2.6}, {"branch": 2, "at": "q = (1/7, 1/15, 0)", "equivalent_wavevectors": 4, "frequency_cm-1": 16, "speed_km_per_s": 2.0, "lifetime_ps": 96, "percent_of_heat": 2.5}, {"branch": 5, "at": "q = (0, 1/15, 1/3)", "equivalent_wavevectors": 4, "frequency_cm-1": 32, "speed_km_per_s": 3.3, "lifetime_ps": 27, "percent_of_heat": 2.4}, {"branch": 1, "at": "q = (1/7, 1/15, 1/3)", "equivalent_wavevectors": 8, "frequency_cm-1": 19, "speed_km_per_s": 1.9, "lifetime_ps": 40, "percent_of_heat": 2.0}, {"branch": 1, "at": "q = (0, 1/15, 0)", "equivalent_wavevectors": 2, "frequency_cm-1": 12, "speed_km_per_s": 2.0, "lifetime_ps": 120, "percent_of_heat": 1.8}], "heat_capacity_weighted_anharmonic_linewidth_percent_of_frequency": 1.2, "cubic_forces_at_classical_thermal_displacements_percent_of_harmonic": 17, "four_phonon_percent_of_heat_carrying_phonons_scattering": 11, "tunnelling_percent_of_conductivity": 3}, "structure": {"cell": {"a": 8.82, "b": 3.808, "c": 14.152}, "sites": [["V", "4c", 0.1309, 0.25, 0.0388], ["Sb", "4c", 0.0265, 0.25, 0.6478], ["Se", "4c", 0.0163, 0.25, 0.8838], ["Se", "4c", 0.1773, 0.25, 0.4875], ["Se", "4c", 0.281, 0.25, 0.201]], "relaxed_in": "r²SCAN+rVV10", "starting_structure": "a calculated one from the Alexandria database"}, "ground_state": {"method": "r²SCAN+rVV10", "program": "dft", "energy_above_hull_meV_per_atom": 0, "magnetic_order": "ferromagnetic"}, "notes_on_the_results": {"notes": ["The conductivity would be 15% higher without four-phonon scattering, and 6% lower in the relaxation-time approximation.", "Our own correction for the longest sound waves, which phono3py's mesh samples poorly, gives 12% of the conductivity.", "The grains' walls are taken to scatter every phonon. The conductivity in grains includes 0.08 W/(m K) of tunnelling, which was calculated again with the walls' scattering added to the modes' widths. The values by axis within one grain include tunnelling.", "Tunnelling isn't calculated again for the mean values without four-phonon scattering and with one isotope of each element, but is held at 0.08 W/(m K).", "By the fitted force constants, the lowest optical mode at Γ is 27 cm⁻¹, moving the atoms mostly along a, with 56% of its kinetic energy on Se (22% on Se3 and 18% on Se1), 32% on Sb and 12% on V; and the lowest mode of the waves that double the cell, at q = (0, 0, 1/2), is 18 cm⁻¹, moving the atoms mostly along a, with 57% of its kinetic energy on Se (20% on Se3 and 19% on Se1), 31% on Sb and 12% on V. Under 40 cm⁻¹ the fit can be off by tens of cm⁻¹, and can hide a weak instability. A mode can be low because its atoms are heavy, so these shares needn't show which atom is held most loosely.", "A separate calculation of its harmonic spectrum, by frozen waves, found no imaginary mode at its own wavevectors."]}, "run_times": {"this_property": ["Drawing of randomly displaced supercells: 3 s on 4 vCPUs (Intel Xeon).", "r²SCAN+rVV10 single point, 74 runs (spin-polarised): from 22 s (100 atoms, 2 k-points) to 5.3 min (100 atoms, 2×2×2 k-mesh) on 16 vCPUs, summing to 2.2 h.", "PBEsol+U single point, 4 runs (20 atoms, spin-polarised): from 12 s (12 k-points, light settings) to 23 s (20 k-points) on 4 vCPUs (Intel Xeon), summing to 69 s.", "PBEsol+U single point (20 atoms, 96 k-points, spin-polarised): 30 s on 16 vCPUs (Intel Xeon).", "PBEsol+U search for the lowest filling of the orbitals, 2 runs (20 atoms, 6 k-points, spin-polarised, light settings): 22 to 24 s each on 4 vCPUs (Intel Xeon).", "PBEsol+U relaxation, 2 runs (20 atoms, spin-polarised): 24 s (84 k-points, 2 steps) and 35 s (42 k-points, 9 steps) on 16 vCPUs (Intel Xeon).", "PBEsol+U single point with band energies, 2 runs (20 atoms, 84 k-points, spin-polarised): 24 s (bands at 88 k-points) and 25 s (bands at 4 k-points) on 16 vCPUs.", "PBEsol+U DFPT permittivity and Born charges with their ground state (20 atoms, 84 k-points, further k-points of its own for the field's response, spin-polarised): 3.6 min on 16 vCPUs (AMD EPYC).", "phono3py and FourPhonon, phonon Boltzmann transport with three-phonon scattering and randomly sampled four-phonon processes, after a fit of force constants to given forces (20 atoms, 315 three-phonon q-points): 4.2 min on 16 vCPUs (Intel Xeon).", "Together these used 38 vCPU-hours."]}}